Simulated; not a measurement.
{"formula": "ZrPd3In2", "space_group": "P4/mmm", "property": "orbital make-up of the electronic states", "method": {"name": "r²SCAN, with Löwdin's projections of the states", "program": "our DFT code", "known_error": "In our tests on 61 crystals, our DFT code and VASP agreed within 0.05 eV on a centre and 1 point on a share nine times in ten, but another choice of orbitals often changes a share by 10 to 60% of itself, and typically moves a centre by 0.1 eV, or by 0.3 for an early metal's d and 0.7 for a metal's p."}, "notes": ["Our DFT code projects the states on free atoms' orbitals, made orthogonal by Löwdin's method, and our own script averages over energy, so counts and shares are approximate.", "A shell's centre is the mean energy of the middle 80% of its filled states, over all its element's atoms, and its marks are the means around their 10% and 90% points. Its count includes its share of the bonds, so a formally empty shell has one too.", "Energies are from the Fermi level, and states are counted down to −12 eV, or −17 for Zr 4d, In 5s and In 5p. A shell may have gaps between its marks, so its centre is a mean and needn't be a level. Weight in a distant band can pull a mark far out, and the centre too.", "Densities of states are of both spins, and are converged to about 5%, except beside narrow peaks and in dips. Those at the Fermi level are averaged over about 0.1 eV, so beside a steep edge they take in its tail.", "The rest of the states lies in shells that aren't named, such as most elements' outer s, or in no orbital, as between the atoms. Most metals' empty p shells aren't projected on, so their neighbours' counts and shares take in part of that weight.", "These states are calculated without spin–orbit coupling, which would split In 5p."], "caution": "The crystal's structure or ground state is in some doubt; see the notes after the results.", "values": {"filled_shells": {"Zr 4d": {"electrons_per_atom": 2.8, "centre_eV": -2.89, "lower_mark_eV": -5.0, "upper_mark_eV": -0.4}, "Pd 4d": {"electrons_per_atom": 9.3, "centre_eV": -3.49, "lower_mark_eV": -4.8, "upper_mark_eV": -2.1}, "In 5s": {"electrons_per_atom": 1.1, "centre_eV": -6.28, "lower_mark_eV": -8.6, "upper_mark_eV": -1.5}, "In 5p": {"electrons_per_atom": 2.1, "centre_eV": -3.51, "lower_mark_eV": -7.1, "upper_mark_eV": -0.5}}, "states_at_the_fermi_level_per_eV_per_atom": 0.27, "mean_states_per_eV_per_atom_in_ranges_from_the_fermi_level": {"−1.5 to 0 eV": 0.48, "−0.3 to 0 eV": 0.39, "0 to 0.3 eV": 0.27, "0 to 1.5 eV": 0.58}, "shares_at_the_fermi_level_percent": {"In 5p": 31, "Zr 4d": 29, "Pd 4d": 22, "In 5s": 6, "the rest": 10}, "states_at_the_fermi_level_per_eV_per_atom_of_its_element": {"Zr 4d": 0.48, "Pd 4d": 0.12, "In 5s": 0.052, "In 5p": 0.26}}, "structure": {"cell": {"a": 3.396, "c": 9.399}, "sites": [["Zr", "1a", 0, 0, 0], ["Pd", "1d", 0.5, 0.5, 0.5], ["Pd", "2h", 0.5, 0.5, 0.1564], ["In", "2g", 0, 0, 0.3346]], "relaxed_in": "r²SCAN", "starting_structure": "a calculated one from the Alexandria database"}, "ground_state": {"method": "r²SCAN", "program": "our DFT code", "energy_above_hull_meV_per_atom": 80, "magnetic_order": "none"}, "notes_on_the_results": {"notes": ["Within 1.5 eV of the Fermi level the density of states, per eV and atom and averaged over about 0.1 eV, is highest (0.88) at +0.95 eV. Within 1.5 eV of the Fermi level it is lowest (0.27) at +0.10 eV.", "The remaining notes are on the crystal's structure and ground state.", "Another structure of this formula, one from Alexandria in space group P-3m1, lies 58 meV per atom below the crystal."]}, "run_times": {"this_property": ["Our DFT code, r²SCAN single point with density of states (6 atoms, 484 k-points, 2,527-point k-mesh for the density of states): 70 s on 4 vCPUs (Intel Xeon)."]}}